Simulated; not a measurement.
{"formula": "NiPdO3", "space_group": "C2/c", "property": "relaxed structure and formation energy", "method": {"name": "r²SCAN+U (U = 2.4 eV on Ni)", "program": "dft", "known_error": "On oxides and halides with a U in our tests, it missed measured formation enthalpies by 0.03 eV per atom and volumes by 1% on average. Its competing phases and elements may have used any of our builds. Put on one zero, their energies agreed within 0.13 meV per atom in nine of ten, but about one magnetic run in fifty ended in another state."}, "notes": ["A learned potential took the relaxation's first steps, and DFT finished it. No distortion of lower symmetry was looked for, except any that an order of spins or orbitals brings, so the crystal may be unstable against one.", "The hull is built from a list of measured and predicted phases of these elements, in the same method. Most of those were relaxed by a learned potential and then loosely by DFT, which in a few left the potential's cell as it was.", "The energies of the metals with a U, and of O₂, F₂ and Cl₂, each have a shift that is fitted to measured formation enthalpies.", "A label such as Pd1 counts that element's sites, in the structure's order.", "The formation energy is relative to Ni's fitted energy, fcc Pd (ferromagnetic in r²SCAN, unlike the real metal; the moments lower that metal by about 10 meV per Pd atom) and O₂'s fitted energy.", "In our tests on oxides of divalent Mn or Ni, the gap in r²SCAN with a U was mostly too narrow, by up to 1.8 eV.", "r²SCAN+U can choose the wrong magnetic order, or give one to a crystal that really has none."], "caution": "Some of these results are doubtful; see the notes after them.", "structure": {"cell": {"a": 9.799, "b": 8.723, "c": 5.277, "beta": 94.16}, "sites": [["Ni", "8f", 0.19, 0.0986, 0.2922], ["Pd", "4e", 0, 0.4116, 0.25], ["Pd", "4e", 0, 0.7672, 0.25], ["O", "8f", 0.1057, 0.2539, 0.0851], ["O", "8f", 0.1077, 0.4152, 0.5942], ["O", "8f", 0.134, 0.0889, 0.6284]], "relaxed_in": "r²SCAN+U (U = 2.4 eV on Ni)", "before_relaxation": {"source": "a calculated one from the Alexandria database", "space_group": "C2/c", "cell": {"a": 9.873, "b": 8.893, "c": 5.376, "beta": 95.01}, "sites": [["Ni", "8f", 0.1846, 0.0963, 0.2956], ["Pd", "4e", 0, 0.4118, 0.25], ["Pd", "4e", 0, 0.7654, 0.25], ["O", "8f", 0.1064, 0.2549, 0.0867], ["O", "8f", 0.1075, 0.4151, 0.5972], ["O", "8f", 0.1351, 0.0914, 0.6318]]}}, "values": {"formation_energy_eV_per_atom": -0.709, "energy_above_hull_meV_per_atom": 151, "band_gap_eV": 0.65, "gap_is_direct": false, "least_direct_gap_eV": 0.78, "density_g_per_cm3": 6.29, "volume_Å3_per_atom": 11.25, "magnetic_order": "antiferromagnetic", "kind_of_order_is_decided_in_this_method": true, "net_moment_μB_per_formula_unit": 0.0, "dimensions_of_bonding": 3, "is_polar": false, "nearest_neighbours_Å": {"Ni–O": 1.89, "Pd–O": 1.96}, "neighbours": {"Ni": "4 O at 1.89 to 2.03 Å [NiO₄, with angles of 94 to 126°]", "Pd1": "6 O (2 at 1.96, 2 at 2.03 and 2 at 2.05 Å) [PdO₆ octahedron, angles 83 to 99°]", "Pd2": "6 O (2 at 1.96, 2 at 1.99 and 2 at 2.11 Å) [PdO₆ octahedron, angles 80 to 100°]", "O1": "1 Ni at 1.89 Å and 2 Pd at 1.96 and 1.99 Å", "O2": "1 Ni at 2.03 Å and 3 Pd (1 at 2.03, 1 at 2.05 and 1 at 2.11 Å)", "O3": "2 Ni at 1.90 and 1.91 Å and 1 Pd at 1.96 Å"}, "shortest_distances_of_other_pairs_Å": {"Pd–Pd": 3.06, "Ni–Ni": 3.15, "Ni–Pd": 3.3}, "lowest_mixture_of_other_formulas": [{"formula": "Ni2PdO4", "space_group": "Cmmm", "share_of_atoms": 0.56, "formation_energy_eV_per_atom": -0.954, "structure_is_from": "Alexandria"}, {"formula": "NiPd3O6", "space_group": "Pbam", "share_of_atoms": 0.4, "formation_energy_eV_per_atom": -0.753, "structure_is_from": "our own calculations"}, {"formula": "O2", "share_of_atoms": 0.04}], "energy_above_that_mixture_meV_per_atom": 126}, "notes_on_the_results": {"notes": ["In a separate calculation of its elastic constants at 0 K, a strain lowered the structure's energy, so it came out mechanically unstable. These values are for it undistorted.", "Through its 4 O, Ni shares corners with 2 Ni (Ni–O–Ni 112°) and 7 Pd. Through its 6 O, Pd1 shares edges with 5 Pd, and corners with 6 Ni. Through its 6 O, Pd2 shares edges with 3 Pd, and corners with 8 Ni.", "The crystal lies 151 meV per atom above another structure of this formula, one built by analogy with a form of NiVO₃, in space group R-3. That structure has a formation energy of −0.860 eV per atom and 10.3 Å³ per atom, and is listed with 10 atoms in its primitive cell. On its own mesh of k-points, that structure's gap is 1.7 eV in r²SCAN+U (a full calculation may find another magnetic order, and a gap that differs by about 1 eV).", "Occupations of the d shells' natural orbitals, out of 1 for each spin, with U = 2.4 eV on Ni: Ni, majority 1.00, 0.99 × 2, 0.98 × 2 and minority 0.99, 0.98, 0.96, 0.17, 0.16.", "The electrons with a U may settle in several states, and this is the lowest that a search found in this cell.", "The band gap is indirect, from the zone-boundary point k = (1, 0, −0.5) to a point near k = (0.23, 0, 0.46). The least direct gap lies at a point near k = (0.57, 0.1, −0.32). Here k is in the reciprocal axes of the conventional cell."]}, "run_times": {"relaxation_and_ground_state": ["The learned potential PET-OMat, first guess at the structure, which DFT may not use (20 atoms): 11 s on 4 vCPUs (AMD EPYC).", "r²SCAN+U single point, 5 runs (20 atoms): from 10 s (90 k-points, light settings) to 17 s (48 k-points, spin-polarised) on 4 vCPUs (AMD EPYC), summing to 67 s.", "r²SCAN+U single point, 17 runs (spin-polarised): from 7 s (20 atoms, 90 k-points, light settings) to 76 s (40 atoms, 48 k-points, light settings) on 16 vCPUs, summing to 8.3 min.", "r²SCAN+U search for the lowest filling of the orbitals, 2 runs (20 atoms, 12 k-points, spin-polarised, light settings): 46 to 57 s each on 4 vCPUs.", "r²SCAN+U relaxation, 2 runs (20 atoms, 90 k-points, spin-polarised): 23 s (6 steps) and 38 s (8 steps) on 16 vCPUs.", "r²SCAN+U single point with band energies, 3 runs (20 atoms, 180 k-points, spin-polarised): from 24 s (bands at 30 k-points) to 68 s (bands at 275 k-points) on 16 vCPUs, summing to 2.2 min.", "Together these used 3.3 vCPU-hours."]}}